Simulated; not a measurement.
{"formula": "CdZnTe2", "space_group": "Cm", "property": "point defect", "of": {"defect": "Al on Zn's site", "site": ["Zn", "2a", 0.7496, 0, 0.4172]}, "method": {"name": "r²SCAN+rVV10 supercell at one k-point, searched from several starting structures in PBEsol, corrected for its size, and set against HSE06's band edges", "program": "VASP 6.6.1, with our DFT code for the band edges and the permittivity, and pydefect 0.10.1 for the correction"}, "notes": ["Charges from +1 to −1 were calculated, in a supercell of 48 atoms whose images lie 10.6 Å apart. There, at one mean-value k-point, away from Γ, VASP relaxed 13 defect structures with PBEsol, and then, with r²SCAN+rVV10, the best at each charge that the defect held. A relaxation stops, often at its first step in the second functional, once it is predicted to gain under 4 meV more in the first or 8 meV in the second, and that gain is counted. One that runs out of steps may have up to 50 meV left. The size correction (after Kumagai and Oba) uses a static permittivity of 10.0 to 10.6 by axis. Of two sites it is on the one that is lowest at a charge of +1, by 0.01 eV in PBEsol. Its other charges were started only there, and on another site its levels may differ.", "Only the nearest neighbours are listed, so longer bonds may be left out.", "The remaining notes are on the crystal's structure and ground state.", "The gap in r²SCAN+rVV10 is typically 20 to 30% too narrow, by our tests.", "With spin–orbit coupling a gap in r²SCAN+rVV10 is usually too narrow, so it needn't be nearer the real one than the gap without."], "values": {"host_band_gap_eV": 1.84, "stable_charges": [1, 0], "transition_levels": [{"charges": "+1/0", "above_valence_band_eV": 1.82, "below_conduction_band_eV": 0.02, "kind": "shallow donor"}], "formation_energy_with_fermi_level_at_valence_band_top_eV": {"+1": -0.84, "0": 0.98, "-1": 2.99}, "formation_energy_with_fermi_level_in_mid_gap_eV": 0.08, "growth_for_these_energies": {"favours_the_defect": "most", "chemical_potentials_from_elements_at_0_K_eV": {"Al": 0.0, "Zn": -0.12}, "in_equilibrium_with": ["the phases into which the crystal would decompose, in its place", "elemental Al", "solid CdTe from the Materials Project", "solid ZnTe from the Materials Project", "solid CdAl₂Te₄ from the Materials Project"]}}, "structure": {"cell": {"a": 16.469, "b": 4.433, "c": 7.714, "beta": 117.39}, "sites": [["Cd", "2a", 0, 0, 0], ["Cd", "2a", 0.2414, 0, 0.9093], ["Zn", "2a", 0.4921, 0, 0.4873], ["Zn", "2a", 0.7496, 0, 0.4172], ["Te", "2a", 0.0501, 0, 0.6985], ["Te", "2a", 0.3097, 0, 0.3185], ["Te", "2a", 0.5676, 0, 0.248], ["Te", "2a", 0.8088, 0, 0.7966]], "relaxed_in": "r²SCAN+rVV10", "starting_structure": "a calculated one from the Alexandria database"}, "ground_state": {"method": "r²SCAN+rVV10", "program": "our DFT code", "energy_above_hull_meV_per_atom": 19, "magnetic_order": "none"}, "notes_on_the_results": {"notes": ["Aligned by the mean electrostatic potential, HSE06's valence-band top lies 0.23 eV below r²SCAN+rVV10's, and its conduction-band bottom 0.21 eV above r²SCAN+rVV10's, whose gap is 1.40 eV with the supercell's settings. These values leave out spin–orbit coupling, which narrows the ground state's gap by 0.25 eV. Unless it is said below, a deep level stays put while those edges move, so its depth changes by that edge's shift.", "The level (+1/0) is shallow: no deeper state of its electron was found by a search that began in PBEsol, and a hydrogen-like model with a calculated band mass of 0.12 free-electron masses binds it by roughly 0.016 eV. No negative state was found to be stable in the gap (though the crossing (+1/−1) lies only 0.07 eV inside the conduction band).", "At a charge of +1, it has 4 Te at 2.62 to 2.68 Å, where Zn had 4 Te at 2.63 to 2.68 Å.", "At a charge of −1 it or the atoms near it can rearrange, but the best such structure that was found misses being stable by 0.16 eV where it comes nearest: it has 3 Te at 2.79 to 2.90 Å and 2 Cd at 3.10 Å, where Zn had 4 Te at 2.63 to 2.68 Å (of which 1 Te is now 4.23 Å away), and lies 1.9 Å off the site.", "These energies put the crystal 19 meV per atom above its competing phases of other formulas, which is within the functional's error, so it is taken as level with them, which narrows the chemical potentials' range or fixes them.", "With the Fermi level less than 0.84 eV above the valence-band top its energy is below zero, so it would form until it had pushed the Fermi level back.", "The remaining notes are on the crystal's structure and ground state.", "Another structure of this formula, one from the Materials Project in space group I-42d, lies 15 meV per atom below the crystal."], "on_the_method": {"known_error": "Twenty donors' levels were 0.15 eV from measured ones on average, but the seven deeper than 0.1 eV were 0.4 off and the worst 1.4; formation energies were 0.5 eV off for Schottky and Frenkel pairs, nearly all in halides, and a like calculation of neutral oxygen vacancies was 0.8 eV off."}}, "run_times": {"this_property": ["Our DFT code, r²SCAN single point, 2 runs (8 atoms): 11 s (45 k-points) and 26 s (160 k-points) on 4 vCPUs (AMD EPYC).", "Our DFT code, r²SCAN single point with band energies, 2 runs (8 atoms, 45 k-points): 12 s (bands at 5 k-points) and 32 s (bands at 92 k-points) on 4 vCPUs (AMD EPYC).", "Our DFT code, HSE06 single point (8 atoms, 72 k-points): 2.5 min on 16 vCPUs (AMD EPYC).", "Our DFT code, r²SCAN single point with band energies (8 atoms, 80 k-points, bands at 4 k-points): 19 s on 4 vCPUs (AMD EPYC).", "Our DFT code, r²SCAN DFPT Γ-point phonons, permittivity and Born charges with their ground state (8 atoms, 96 k-points, 450-point k-mesh for the density and further k-points of its own for the field's response): 2.1 min on 16 vCPUs (AMD EPYC).", "pydefect, finite-size charge corrections, 18 runs: 2 to 4 s each on 4 vCPUs (AMD EPYC), summing to 54 s.", "Its runs, timed or not, include those on the perfect crystal, and any on an element, but not those behind its hull of competing phases."]}}